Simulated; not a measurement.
{"formula": "Ba3Si2As4", "space_group": "C2/c", "property": "point defect", "of": {"defect": "Si vacancy"}, "method": {"name": "r²SCAN+rVV10 supercell at one k-point, searched from several starting structures in PBEsol, corrected for its size, and set against HSE06's band edges", "program": "VASP 6.6.1, with our DFT code for the band edges and the permittivity, and pydefect 0.10.1 for the correction", "known_error": "This sort of defect wasn't checked systematically, but donors' levels deeper than 0.1 eV were 0.4 eV from measured ones on average, and anion vacancies' 0.6 eV; formation energies were 0.5 eV off for Schottky and Frenkel pairs, nearly all in halides, and a like calculation of neutral oxygen vacancies was 0.8 eV off."}, "notes": ["Charges from +2 to −2 were calculated, in a supercell of 54 atoms whose images lie 10.9 Å apart. There, at one mean-value k-point, away from Γ, VASP relaxed 16 defect structures with PBEsol, and then, with r²SCAN+rVV10, the best at each charge that the defect held. A relaxation stops, often at its first step in the second functional, once it is predicted to gain under 4 meV more in the first or 8 meV in the second, and that gain is counted. One that runs out of steps may have up to 50 meV left. The size correction (after Kumagai and Oba) uses a static permittivity of 16 to 21 by axis.", "Two or more of the vacancy's holes can bond the anions around it in many ways, and the search began from few of those. In our tests on cations' vacancies a wider one lowered some states by over 1 eV, and changed the stable charges of 25 of 38, mostly by adding a positive one low in the gap. So at the charges that hold that many holes the energy may be too high, and a stable charge or a level may be missing or wrong."], "caution": "Some of these results are doubtful; see the notes after them.", "values": {"host_band_gap_eV": 1.32, "stable_charges": [2, 0], "further_charges_may_be_stable": true, "transition_levels": [{"charges": "+2/0", "above_valence_band_eV": 0.88, "below_conduction_band_eV": 0.45}], "formation_energy_with_fermi_level_at_valence_band_top_eV": {"+2": 0.3, "+1": 1.44, "0": 2.05, "-1": 3.49, "-2": 4.78}, "formation_energy_with_fermi_level_in_mid_gap_eV": 1.62, "growth_for_these_energies": {"favours_the_defect": "most", "chemical_potentials_from_elements_at_0_K_eV": {"Si": -0.22}, "in_equilibrium_with": ["solid Ba₂SiAs₄ from our own calculations", "solid Ba₄SiAs₄ from the Materials Project"]}, "opposite_growth": {"chemical_potentials_from_elements_at_0_K_eV": {"Si": 0.0}, "in_equilibrium_with": ["elemental Si"], "adds_to_formation_energy_eV": 0.22}, "capture_of_a_carrier": {"charge_before": 1, "captures": "electron", "zero_phonon_line_eV": 0.71, "relaxation_energy_eV": 0.64, "mean_phonon_energy_meV": 6, "huang_rhys_factor": 103.3, "classical_barrier_to_nonradiative_capture_eV": 0.0, "emission_peak_if_radiative_eV": null, "emission_width_at_300_K_eV": null}}, "structure": {"cell": {"a": 9.566, "b": 17.481, "c": 7.718, "beta": 122.58}, "sites": [["Ba", "4e", 0, 0.0565, 0.25], ["Ba", "4e", 0, 0.5659, 0.25], ["Ba", "4e", 0, 0.8097, 0.25], ["Si", "8f", 0.148, 0.3186, 0.3435], ["As", "8f", 0.2394, 0.4276, 0.2545], ["As", "8f", 0.2455, 0.198, 0.2945]], "relaxed_in": "r²SCAN+rVV10", "starting_structure": "a measured one from the Crystallography Open Database"}, "ground_state": {"method": "r²SCAN+rVV10", "program": "our DFT code", "energy_above_hull_meV_per_atom": 0, "magnetic_order": "none"}, "notes_on_the_results": {"notes": ["Aligned by the mean electrostatic potential, HSE06's valence-band top lies 0.21 eV below r²SCAN+rVV10's, and its conduction-band bottom 0.15 eV above r²SCAN+rVV10's, whose gap is 0.97 eV with the supercell's settings. Unless it is said below, a deep level stays put while those edges move, so its depth changes by that edge's shift.", "The level (+2/0) takes more than one electron at once (negative U), and there the charge +1 lies 0.27 eV higher. No negative state was found to be stable in the gap (though the crossing (0/−2) lies only 0.04 eV inside the conduction band).", "At a charge of 0, one As atom nearby moves 1.7 Å towards the site, and then has 1 Si at 2.43 Å and 1 As at 2.47 Å. At a charge of +2, one As atom nearby moves 2.2 Å, into the empty site, and then has 1 Si at 2.44 Å and 2 As at 2.49 Å.", "At a charge of −2 it or the atoms near it can rearrange, but the best such structure that was found misses being stable by 0.08 eV where it comes nearest: one Si atom nearby moves 1.4 Å, to lie between two empty sites, and then has 4 As at 2.41 to 2.54 Å.", "At a charge of +1 the defect can capture an electron from the conduction-band bottom, which frees 0.71 eV. The atoms then move, by 12.5 amu^½ Å in mass-weighted distance, and give 0.64 eV to phonons, so the emission peaks at 0.07 eV. Of that relaxation, 0.08 eV is the correction for the cell's size, mostly for the ions' polarisation beyond it. The motion and its forces are only those within the cell. By the forces that set off that motion, the phonons' mean energy is 6 meV, and so the Huang–Rhys factor is 103. That makes the band 0.15 eV wide at half its height in the cold, and 0.43 eV at 300 K. The two states' parabolas cross 0.00 eV up, which is the classical barrier to capture without light. Any error in HSE06's gap passes into these energies. This capture is at the level (+1/0), 0.61 eV above the valence-band top and 0.71 eV below the conduction-band bottom. That isn't among the levels above, since the state at a charge of +1 misses being stable by 0.27 eV where it comes nearest. In that state, with one unpaired electron and 53% of the atoms' spin on three As and three Ba, one As atom nearby moves 2.2 Å, into the empty site, and then has 1 Si at 2.46 Å and 2 As at 2.51 to 2.57 Å. Stiff modes rule the phonons' mean energy, so the Huang–Rhys factor is a lower bound. By these energies so much of what the capture frees goes to phonons that it would hardly give light, so its peak and width are only for information. In our tests in GaN, this method's emission peaks were 0.15 to 0.9 eV too low.", "At a charge of +2 it has in effect become As on Si's site beside a vacancy of As. No barrier to that change was calculated, so a plain vacancy may persist, with other levels. Only the nearest neighbours are listed, so longer bonds may be left out.", "The remaining notes are on the crystal's structure and ground state.", "At its size, the gap in r²SCAN+rVV10 is typically 20 to 40% too narrow, by our tests, and can be under half the real one."]}, "run_times": {"this_property": ["Our DFT code, r²SCAN single point (18 atoms, 3×3×3 k-mesh): 14 s on 4 vCPUs (AMD EPYC).", "Our DFT code, r²SCAN single point (18 atoms, 80 k-points): 10 s on 16 vCPUs (AMD EPYC).", "Our DFT code, r²SCAN single point with band energies, 4 runs (18 atoms, 3×3×3 k-mesh): from 8 s (bands at 15 k-points) to 19 s (bands at 71 k-points) on 16 vCPUs (AMD EPYC), summing to 46 s.", "Our DFT code, r²SCAN single point with band energies (18 atoms, 36 k-points, bands at 4 k-points): 11 s on 4 vCPUs (AMD EPYC 9R45).", "Our DFT code, HSE06 single point with band energies (18 atoms, 36 k-points, bands at 4 k-points): 2.5 min on 32 vCPUs (AMD EPYC).", "Our DFT code, r²SCAN DFPT Γ-point phonons, permittivity and Born charges with their ground state (18 atoms, 48 k-points, further k-points of its own for the field's response): 9 s on one H100 GPU.", "pydefect, finite-size charge corrections, 18 runs: 1 to 3 s each on 4 vCPUs (AMD EPYC), summing to 35 s.", "Its runs, timed or not, include those on the perfect crystal, and any on an element, but not those behind its hull of competing phases."]}}